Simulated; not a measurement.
{"step": "Al(CH3)2Br* → Al(CH3)2* + Br*", "face": "Mo(110)", "about": "Part of a network of reactions for the thermal atomic layer deposition of Mo on itself. The slab was cut from the crystal at rev-vdW-DF2's lattice (a = 3.149 Å), and is 6.7 Å thick, with its lowest 50% of atoms held. In rev-vdW-DF2's tests of this slab with Cl, CO and an adatom, a finer k-mesh than the energies' moved an energy of adsorption by up to 0.03 eV (1.5%), a wider cell (where the site was the same) by 0.02 eV (0.8%), and more held layers by 0.02 eV (0.9%), where the percentages are of those energies' mean size. ", "method": "Plane-wave PAW DFT in our DFT code. rev-vdW-DF2 made the structures and vibrations, from starts that learned potentials proposed, and r²SCAN+rVV10, optB88-vdW and RPBE are single points on those structures. optB88-vdW is close kin to rev-vdW-DF2, so their agreement shows little, and RPBE has no dispersion, so it binds large fragments too weakly. A star marks what is adsorbed. Each fragment is alone in its cell on a clean face, where a film that grows is crowded and rough. Energies are electronic, with no zero-point energy unless they say so. The slab is Mo64, with its lowest 32 atoms held, in a cell of 1.12 nm² by 25 Å, with a dipole correction. Its k-mesh is 2×2 shifted for structures and 3×3 for energies, which are extrapolated from a Gaussian smearing of 0.2 eV. Each energy had a search for lower electronic states. rev-vdW-DF2's also tested for a magnet, and the other methods have spin only where it found one. Wavenumbers are with the slab held still, so by the reduced mass the stretch of a bond to one of its atoms is too low, by up to about half where that atom is much the lighter. Reactants and products are each at their lowest found, and apart, from runs that aren't among those timed here. Free molecules and solids were relaxed in rev-vdW-DF2 too, in cells and meshes of their own, and each method has one cutoff for them and the slab. Atoms count as bonded within 1.22 times the sum of their covalent radii plus 0.1 Å, and hollows of different stacking aren't told apart.", "search": "The learned potential PET-MAD began 18 scans and 40 guesses with the bonds half made, and refined the lowest, which it also tried at 24 other places. Another learned potential climbed from 32 copies of the lowest tops. DFT tried 3 of the lowest paths, and a lower one may exist. Moves between sites and conformers are taken to be faster than the step. One calculator jumped between all these structures, which is the likely cause of any warning on its trajectory's energy.", "known_errors": ["Against 15 barriers of small molecules on Ru, Rh, Ir and NiAl, derived from measurements (three are those of functionals that match molecular beams, one of them RPBE), the mean absolute error was 0.41 eV (46% of the mean size) in rev-vdW-DF2, 0.50 (55%) in r²SCAN+rVV10, 0.35 (39%) in optB88-vdW and 0.16 (18%) in RPBE. On average rev-vdW-DF2 put the 7 from the gas 0.56 eV (77%) too low, the 5 splittings on the surface 0.29 eV (31%) too low and the 3 recombinations 0.28 eV (22%) too high. In rev-vdW-DF2, 29 differences between them of over 0.2 eV (0.87 on average) were 58% off, and 86% had the right sign. So rev-vdW-DF2 missed our pass mark (0.2 eV and 25%, with differences under 50% off and 85% right in sign). RPBE met it. Trends between faces are barely tested. No measured case had a halogen, a precursor or a large ligand, or was on Mo or a silicide.", "In all 26 whole reactions that were checked against tabulated enthalpies (of metal halides, carbonyls and RuO₄), all four methods put the way from the gaseous precursor to the film too far uphill, by a mean 1.6 to 1.9 eV a molecule (47% to 57% of the mean size). Their spread doesn't show this error, and how it's shared among the steps is unknown.", "A random 162 steps were searched again on PET-MAD alone, about three times as hard and from another seed. In rev-vdW-DF2 its top was over 0.1 eV lower (about 14% of a typical barrier) in 24, and that much higher in 11. Only 10 of the lower ones were converged saddles that lead to the products, and those were at most 0.5 eV lower.", "As a test of the program alone, VASP made r²SCAN+rVV10 single points on the same structures for 1099 steps of smaller fragments without spin. Its barriers differed from our DFT code's by a mean 0.004 eV (0.6% of their mean size), and by at most 0.03."], "outcome": "The top is a saddle that was converged on DFT's forces, with a negative curvature along its mode. DFT relaxations from its two sides gave the structures before and after it. Those could stop at 0.05 eV/Å, so either may be a shelf and no true minimum. The Al–Br distance is already 3.27 Å in the minimum before this saddle, which is past what counts as a bond. ", "top_above_the_free_molecule_eV": {"rev-vdW-DF2": -2.43, "r²SCAN+rVV10": -2.73, "optB88-vdW": -2.37, "RPBE": -1.24, "range": "1.49 eV, 68% of their mean size (0.36 eV without RPBE)", "signs": "agree"}, "rates": {"about": "By transition-state theory, at kT/h over the highest in free energy of the top and the two sides, with no tunnelling, diffusion or count of equivalent paths. Where two fragments meet, a constant is per site, and is to be multiplied by both coverages. The adsorbate's atoms vibrate harmonically on a rigid slab, with imaginary modes and those under 50 cm⁻¹ raised to that, which understates the entropy of what is loosely bound.", "°C": [200, 300, 400], "backward": {"rev-vdW-DF2_zero_point_change_to_the_top_eV": -0.01, "rev-vdW-DF2_prefactor_over_the_top_at_300_°C_per_s": "2.0e+12", "log10_rate_constant_per_s": {"rev-vdW-DF2": [9.7, 10.1, 10.5], "r²SCAN+rVV10": [9.9, 10.3, 10.6], "optB88-vdW": [9.8, 10.3, 10.6], "RPBE": [9.3, 9.8, 10.2], "range": [0.6, 0.5, 0.4], "range_without_RPBE": [0.2, 0.2, 0.1]}}}, "in_rev-vdW-DF2": {"apart": {"Al(CH3)2*": "Al to 4 Mo; C to 1 Mo", "Br*": "Br to 3 Mo"}, "along_the_path": {"before": {"eV_against_the_top_on_the_structures_mesh": -0.14, "parting_Al1–Br2_Å": 3.27, "bonded": "Al to 3 Mo; Br to 3 Mo; C to 1 Mo"}, "top": {"eV_against_the_top_on_the_structures_mesh": 0.0, "parting_Al1–Br2_Å": 3.7, "bonded": "Al to 3 Mo; Br to 4 Mo; C to 1 Mo"}, "after": {"eV_against_the_top_on_the_structures_mesh": -0.22, "parting_Al1–Br2_Å": 3.82, "bonded": "Al to 3 Mo; Br to 3 Mo; C to 1 Mo"}}, "at_the_top": {"bonds_to_the_slab_Å": {"Al1–Mo(s)": [2.66, 2.71, 3.02], "Br2–Mo(s)": [2.65, 2.69, 3.02, 3.09], "C7–Mo(s)": [2.53]}, "own_bonds_Å": {"Al1–C3": 1.97, "Al1–C7": 2.06}, "bader_charge_e": -0.38, "bader_charges_e": {"Al1": 1.56, "Br2": -0.53, "C3": -0.71, "C7": -0.73}, "work_function_eV": {"clean": 4.84, "with_it": 4.46}, "d_band_centre_of_the_bonded_atoms_when_clean_eV": -0.21, "largest_move_of_a_slab_atom_Å": 0.13, "wavenumbers_cm-1": "61i 44 58 80 95 108 134 135 147 201 237 268 446 490 598 625 628 679 1159 1167 1302 1369 1390 1402 2713 2923 2927 2993 2998 3028", "structure_Å": "Al1 0.00 0.00 2.29; Br2 3.68 -0.34 2.11; C3 0.10 0.86 4.06; H4 -0.74 0.56 4.69; H5 1.03 0.56 4.57; H6 0.10 1.96 3.97; C7 0.20 -2.02 2.61; H8 0.12 -2.96 2.01; H9 1.16 -2.09 3.14; H10 -0.63 -2.14 3.34; Mo(s) -0.04 -1.63 0.13; Mo(s) -0.93 0.97 0.00; Mo(s) 1.79 0.98 0.07; Mo(s) 2.72 -1.65 -0.03; Mo(s) 5.48 -1.64 0.06; Mo(s) 4.55 1.00 0.00"}}, "notes": ["Al(CH3)2Br* has no energy, as it relaxed to Al(CH3)2* + Br*.", "No barrier was sought between the gas and its adsorbed state."], "run_times": ["a search for a fragment's poses with the learned potential PET-MAD (74 atoms): 656 s on 16 vCPUs (Intel Xeon).", "a search for a step's saddles with the learned potential PET-MAD (74 atoms): 488 s on 16 vCPUs (Intel Xeon).", "rev-vdW-DF2 search for a saddle and its ends in our DFT code, with the learned potential PET-MAD choosing the steps, 5 runs (74 atoms): 272 to 3,793 s each on 16 vCPUs (AMD EPYC, Intel Xeon).", "rev-vdW-DF2 relaxation of a slab in our DFT code (64 atoms): 29 s on 16 vCPUs (AMD EPYC).", "rev-vdW-DF2 single point on a slab in our DFT code, with a search for lower electronic states, 3 runs (64 to 74 atoms): 20 to 427 s each on 16 vCPUs (AMD EPYC).", "r²SCAN+rVV10 single point on a slab in our DFT code, with a search for lower electronic states, 2 runs (64 to 74 atoms): 166 to 197 s each on 16 vCPUs (AMD EPYC).", "optB88-vdW single point on a slab in our DFT code, with a search for lower electronic states, 2 runs (64 to 74 atoms): 41 to 51 s each on 16 vCPUs (AMD EPYC).", "RPBE single point on a slab in our DFT code, with a search for lower electronic states, 2 runs (64 to 74 atoms): 45 to 81 s each on 16 vCPUs (AMD EPYC).", "searches for saddles and their ends with a learned potential, and not DFT (74 atoms): 20 s on one shared H100.", "rev-vdW-DF2 force constants of an adsorbate by finite differences in our DFT code, 2 runs (74 atoms): 519 to 647 s each on 16 vCPUs (AMD EPYC, Intel Xeon)."]}